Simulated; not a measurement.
{"formula": "NaOH", "space_group": "Cmcm", "property": "relaxed structure and formation energy", "method": {"name": "r²SCAN+rVV10", "program": "dft", "known_error": "On layered crystals in our tests, it missed measured formation enthalpies by 0.08 eV per atom and volumes by 1.9% on average. Its competing phases and elements may have used any of our builds. Put on one zero, their energies agreed within 0.13 meV per atom in nine of ten, but about one magnetic run in fifty ended in another state."}, "notes": ["A learned potential took the relaxation's first steps, and DFT finished it. No distortion of lower symmetry was looked for, except any that an order of spins or orbitals brings, so the crystal may be unstable against one.", "The hull is built from a list of measured and predicted phases of these elements, in the same method. Most of those were relaxed by a learned potential and then loosely by DFT, which in a few left the potential's cell as it was.", "The formation energy leaves out zero-point energy, which matters with so much hydrogen.", "The formation energy is relative to bcc Na, O₂ molecules and H₂ molecules.", "A real form can lie above another if it is made at high pressure or temperature. DFT can also misrank two forms, as r²SCAN puts rutile above anatase, and hcp Co above bcc.", "The gap in r²SCAN+rVV10 is typically 20 to 30% too narrow, by our tests."], "caution": "Some of these results are doubtful; see the notes after them.", "values": {"formation_energy_eV_per_atom": -1.459, "energy_above_hull_meV_per_atom": 12, "cohesive_energy_eV_per_atom": 3.56, "band_gap_eV": 3.72, "gap_is_direct": true, "least_direct_gap_eV": 3.72, "density_g_per_cm3": 2.17, "volume_Å3_per_atom": 10.21, "magnetic_order": "none", "dimensions_of_bonding": 2, "is_polar": false, "nearest_neighbours_Å": {"O–H": 0.96, "Na–O": 2.28}, "neighbours": {"Na": "5 O (1 at 2.28 and 4 at 2.40 Å) [NaO₅ square pyramid]", "O": "1 H at 0.96 Å and 5 Na (1 at 2.28 and 4 at 2.40 Å)", "H": "1 O at 0.96 Å, facing 2 O at 2.51 Å (O–H···O 138°)"}, "shortest_distances_of_other_pairs_Å": {"Na–Na": 3.08}, "lowest_mixture_of_other_formulas": [{"formula": "Na3O(OH)", "space_group": "Ima2", "share_of_atoms": 0.5, "formation_energy_eV_per_atom": -1.359, "structure_is_from": "Alexandria"}, {"formula": "NaOH·H2O", "space_group": "Pbca", "share_of_atoms": 0.5, "formation_energy_eV_per_atom": -1.298, "structure_is_from": "the Materials Project"}], "energy_above_that_mixture_meV_per_atom": -131}, "measured": ["Measured: cohesive energy 999.75 kJ/mol (enthalpy of atomisation at 298 K).", "Measured: cohesive energy 999.75 kJ/mol (enthalpy of atomisation at 298.15 K).", "Measured: cohesive energy 999.75 kJ/mol (298 K).", "Measured: density 2.03 g/cm³.", "Measured: formation enthalpy -425.61 kJ/mol (298.15 K).", "Measured: formation enthalpy -425 kJ/mol (rhombic, 298 K).", "Measured: formation enthalpy -426.6 kJ/mol (α, 298 K).", "Measured on NaHO (P21/m): volume 10.98 Å³/atom (diffraction)."], "structure": {"cell": {"a": 3.368, "b": 10.839, "c": 3.357}, "sites": [["Na", "4c", 0, 0.1597, 0.25], ["O", "4c", 0, 0.3697, 0.25], ["H", "4c", 0, 0.4585, 0.25]], "relaxed_in": "r²SCAN+rVV10", "before_relaxation": {"source": "a calculated one from the Materials Project", "space_group": "Cmcm", "cell": {"a": 3.369, "b": 10.903, "c": 3.353}, "sites": [["Na", "4c", 0, 0.1607, 0.25], ["O", "4c", 0, 0.3695, 0.25], ["H", "4c", 0, 0.458, 0.25]]}}, "notes_on_the_results": {"notes": ["In a separate calculation of its elastic constants at 0 K, a strain lowered the structure's energy, so it came out mechanically unstable. These values are for it undistorted.", "Through its 5 O, Na shares edges with 8 Na, and corners with 4 Na (Na–O–Na 165°).", "The strongest bonds, judged by their lengths, form layers, and the shortest contact between those is H–H at 1.90 Å. Between atoms other than H it is O–O at 3.29 Å.", "The crystal lies 12 meV per atom above another structure of this formula, one from the Materials Project in space group Pbcm. That structure has a formation energy of −1.471 eV per atom and 9.3 Å³ per atom, and is listed with 12 atoms in its primitive cell. On its own mesh of k-points, that structure's gap is 4.3 eV in r²SCAN+rVV10. The Materials Project or the COD lists a sample in that space group.", "The relaxed crystal is itself among the listed phases, one from the Materials Project, and the Materials Project or the COD lists a sample in its space group.", "No moments survive from a start with parallel spins.", "The band gap is direct, at Γ."]}, "run_times": {"relaxation_and_ground_state": ["r²SCAN+rVV10 single point (6 atoms, 189 k-points, spin-polarised): 8 s on 4 vCPUs (AMD EPYC).", "r²SCAN+rVV10 relaxation (6 atoms, 189 k-points, 12 steps): 11 s on 4 vCPUs (AMD EPYC).", "r²SCAN+rVV10 relaxation (6 atoms, 648 k-points, 2 steps): 5 s on 16 vCPUs (AMD EPYC).", "r²SCAN+rVV10 single point with band energies, 2 runs (6 atoms, 189 k-points): 4 s (bands at 4 k-points) and 7 s (bands at 168 k-points) on 4 vCPUs (AMD EPYC).", "Together these used 3.3 vCPU-minutes."]}}